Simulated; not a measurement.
{"formula": "ScVCo2Sb2", "space_group": "Pmn2_1", "property": "effective masses", "method": {"name": "r²SCAN without spin–orbit coupling or phonons, as the bare bands' conductivity masses, averaged over each edge's carriers at 300 K", "program": "The DFT code and BoltzTraP2 26.3.1", "known_error": "We have no test on the edges of a gap that may lie between d levels, whose masses depend strongly on the functional."}, "notes": ["A carrier's mass is the harmonic mean over directions.", "The distance to the next band is the least at one k-point, among the states within 0.1 eV of the edge.", "Spin–orbit coupling on its heavy atoms can change the masses markedly.", "Values are capped at 50 mₑ. A heavier mass is only rough, and the interpolation's noise can make it far too light.", "Coordinates of k are in the reciprocal axes of the conventional cell."], "caution": "The crystal's structure or ground state is in some doubt; see the notes after the results.", "structure": {"cell": {"a": 4.186, "b": 8.305, "c": 5.901}, "sites": [["Sc", "2a", 0, 0.1247, 0], ["V", "2a", 0, 0.6245, 0.0271], ["Co", "2a", 0, 0.3886, 0.2783], ["Co", "2a", 0, 0.8507, 0.2396], ["Sb", "2a", 0, 0.1278, 0.4988], ["Sb", "2a", 0, 0.6227, 0.5309]], "relaxed_in": "r²SCAN", "starting_structure": "a calculated one from the Open Quantum Materials Database"}, "values": {"electron_mass_mₑ": 1.9, "electron_masses_by_direction_mₑ": {"along c": 1.4, "along a": 1.4, "along b": 6.7}, "electron_density_of_states_mass_mₑ": 3.1, "effective_density_of_conduction_states_at_300_K_per_cm3": 1.4e+20, "conduction_bottom_at": "zone-boundary point k = (0.5, 0, 0)", "distance_to_the_next_conduction_band_eV": 0.0, "hole_mass_mₑ": 1.5, "hole_masses_by_direction_mₑ": {"along a": 0.77, "along c": 1.5, "along b": "over 50"}, "hole_density_of_states_mass_mₑ": 2.9, "effective_density_of_valence_states_at_300_K_per_cm3": 1.2e+20, "valence_top_at": "Γ", "distance_to_the_next_valence_band_eV": 0.08}, "ground_state": {"method": "r²SCAN", "program": "dft", "energy_above_hull_meV_per_atom": 0, "magnetic_order": "none"}, "notes_on_the_results": {"notes": ["Two bands meet at the conduction bottom.", "Holes, whose edge lies at Γ: 0.77 mₑ along a, 1.51 along c and 84 along b, with a harmonic mean of 1.52. Their density-of-states mass, with all bands and valleys, is 2.88 mₑ. At the edge's own wavevector, the next band lies 0.18 eV lower. Among the states within 0.1 eV of the edge, that vertical distance falls to about 0.08 eV.", "The remaining notes are on the crystal's structure and ground state.", "Without spin–orbit coupling, a narrow gap in r²SCAN of a compound of Sb, Te, Hg or Tl can be too wide as well as too narrow."]}, "run_times": {"this_property": ["r²SCAN single point with band energies, 2 runs (12 atoms, 108 k-points): 26 s (bands at 2 k-points) and 41 s (bands at 60 k-points) on 4 vCPUs (AMD EPYC).", "r²SCAN single point with band energies, 4 runs (12 atoms, 108 k-points): from 30 s to 32 s (both of those: bands at 320 k-points) on 16 vCPUs (AMD EPYC), summing to 2.1 min.", "BoltzTraP2, band interpolation and Boltzmann transport (12 atoms, 8 bands, 530 irreducible k-points): 6 s on 4 vCPUs (AMD EPYC).", "Together these used 38 vCPU-minutes."]}}